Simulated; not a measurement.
{"formula": "CaCo4O8", "space_group": "C2/m", "property": "Bader charges", "method": {"name": "r²SCAN+U (U = 2.3 eV on Co), with Bader's analysis of the density", "program": "our DFT code", "known_error": "In our tests on over 100 crystals, our DFT code's and VASP's mean charges of an element differed by 0.01 e in the median, and by about 0.3 e at most, in perchlorates, where our DFT code's match a calculation with all the electrons."}, "notes": ["Sites are numbered by element in the order of the structure's list, and are given only where an element's atoms differ by 0.05 e or more.", "A Bader charge is not an oxidation state: in a salt it's usually smaller, and in an alloy it also counts how the atoms share the space.", "Our own script averages the atoms' charges, and gives any maximum of the density on a bond between two like atoms of a non-metal or metalloid to those atoms.", "The remaining notes are on the crystal's structure and ground state.", "In our tests on oxides, the gap in r²SCAN with a U missed measured ones by 0.5 eV on average, and was about as often too wide as too narrow.", "r²SCAN+U can choose the wrong magnetic order, or give one to a crystal that really has none."], "values": {"mean_charges_e": {"Ca": 1.63, "Co": 1.57, "O": -0.99}, "charges_of_unlike_sites_e": {"O1": -1.0, "O2": -1.07, "O3": -1.06, "O4": -0.83}, "mean_basin_volumes_Å3": {"Ca": 11.9, "Co": 6.8, "O": 10.0}}, "structure": {"cell": {"a": 12.432, "b": 2.866, "c": 8.7, "beta": 129.83}, "sites": [["Ca", "2a", 0, 0, 0], ["Co", "4i", 0.1407, 0, 0.4676], ["Co", "4i", 0.3355, 0, 0.1786], ["O", "4i", 0.0456, 0, 0.7556], ["O", "4i", 0.299, 0, 0.9327], ["O", "4i", 0.3407, 0, 0.6614], ["O", "4i", 0.3701, 0, 0.4097]], "relaxed_in": "r²SCAN+U (U = 2.3 eV on Co)", "starting_structure": "a calculated one from the Materials Project"}, "ground_state": {"method": "r²SCAN+U", "program": "our DFT code", "energy_above_hull_meV_per_atom": 79, "magnetic_order": "antiferromagnetic"}, "notes_on_the_results": {"notes": ["The remaining notes are on the crystal's structure and ground state.", "The crystal's relaxation began in space group Cm with 13 atoms in the primitive cell, and ended within 0.03 Å of the higher symmetry of space group C2/m.", "Another structure of this formula, one from the Materials Project in space group C2/m too but 25% larger in volume, lies 41 meV per atom below the crystal."]}, "run_times": {"this_property": ["Our DFT code, r²SCAN+U single point with Bader charges (13 atoms, 324 k-points, spin-polarised): 60 s on 16 vCPUs (AMD EPYC)."]}}